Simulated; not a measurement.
{"formula": "LaY2Sn", "space_group": "P4/mmm", "property": "electric field gradients and quadrupole couplings", "method": {"name": "r²SCAN", "program": "dft", "known_error": "In our tests on 74 crystals, none a known magnet or with a U, 83 quadrupole couplings lay typically 10% from the measured ones, but small ones can be far off, and in four salts with nearly degenerate d orbitals Fe's Mössbauer splittings were mostly 1.6 to 3 times too large."}, "notes": ["The gradients are for atoms at rest. Vzz is the tensor's principal value of largest size. A coupling is the size of eQVzz/h, for the isotope's tabulated quadrupole moment Q (Stone, IAEA, INDC(NDS)-0833, 2021).", "Spin–orbit coupling is left out, which can move the gradients at and beside Sn. In our tests it moved some heavy elements' by next to nothing, and Bi's in Bi₂Se₃ by over half.", "The gradients are those of the magnetic state, whose order, uneven filling of the orbitals or slight distortion can give a site a gradient or an asymmetry that the structure's symmetry forbids. Where it makes a site's atoms differ, the largest is given. An NQR line leaves out the hyperfine field of that order, which would split it."], "caution": "Some of these results are doubtful; see the notes after them.", "structure": {"cell": {"a": 4.982, "c": 4.809}, "sites": [["La", "1a", 0, 0, 0], ["Y", "2e", 0, 0.5, 0.5], ["Sn", "1c", 0.5, 0.5, 0]], "relaxed_in": "r²SCAN", "starting_structure": "a calculated one from the Alexandria database"}, "values": {"sites": {"La": {"Vzz_1e21_V_per_m2": 7.73, "asymmetry": 0.0, "Vzz_axis": "along c", "isotope": "139La", "quadrupole_coupling_size_MHz": 38.5, "highest_NQR_line_MHz": 8.26}, "Y": {"Vzz_1e21_V_per_m2": 1.99, "asymmetry": 0.8}, "Sn": {"Vzz_1e21_V_per_m2": 3.53, "asymmetry": 0.0}}}, "ground_state": {"method": "r²SCAN", "program": "dft", "energy_above_hull_meV_per_atom": 114, "magnetic_order": "ferromagnetic"}, "notes_on_the_results": {"notes": ["At Y and Sn, a coarser mesh of k-points may change the gradient by up to a quarter, or by 0.04 × 10²¹ V/m² where it is small.", "The remaining notes are on the crystal's structure and ground state.", "DFT often gives a metal weak moments that the real one lacks, so this one's may not be real."]}, "run_times": {"this_property": ["r²SCAN single point with electric field gradients, 2 runs (4 atoms, spin-polarised): 36 s (3,380 k-points) and 1.8 min (8,192 k-points) on 16 vCPUs (Intel Xeon)."]}}